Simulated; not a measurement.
{"formula": "MoS2", "space_group": "R3m", "property": "a dopant's or impurity's charge states, levels and formation energy", "of": {"defect": "Fe on Mo's site"}, "series": ["Guests on Mo's site in MoS2 (R3m)", "Fe on Mo's site in different crystals"], "results": {"r²SCAN+rVV10": {"method": {"name": "r²SCAN+rVV10 supercell at one k-point, searched from several starting structures in PBEsol, corrected for its size, and set against HSE06's band edges, with the energies of the states that are stable or nearly so from a larger supercell of 96 atoms at four k-points", "program": "VASP 6.6.1 for the supercells and the alignment of the band edges, and our DFT code for the host's permittivities, gap in HSE06 and competing phases, with our own scripts for the search, the relaxations and the size correction", "known_error": "As it's run here, against 45 measured levels of 3d metals on a site (19 in Si or Ge), this method was 0.21 eV off on average, or 17% of the gap (101% at worst), and mostly too high, where guessing mid-gap is 24% off. Any that it didn't find in the gap (8) count as at its edge. That missed our pass mark, since it often mistook the change from one guest to another. As it's run here, 30 levels of 3d metals were 0.19 eV from measured ones on average, or 22% of their mean depth, and mostly too high. Any that it didn't find in the gap (1) count as at its edge. The tests of the method as it's run here weren't blind: the calculation, and our rules for which values count, were refined after results on those cases had been seen, though nothing was fitted to them. With earlier builds and no larger supercell, a blind test passed our mark on 28 levels of Ti to Cu, nearly all in tetrahedral semiconductors, whose depths were 0.18 eV from measured ones on average (21% of the mean depth), though both in gaps of over 3.5 eV were 0.8 eV too high. Formation energies were checked only for 8 interstitial 3d metals in Si, and were 0.43 eV (16%) from measured ones on average, and mostly too low.", "formation_energies": "They are VASP's, all lowered by 0.02 eV, which is our DFT code's difference from it on single points at a charge of −1, each with its own elements. That is because VASP's PAW files here are lighter."}, "values": {"host_band_gap_in_HSE06_eV": 1.43, "stable_charges": [1, 0, -1, -2, -3], "transition_levels": [{"charges": "+1/0", "above_valence_band_eV": 0.27, "below_conduction_band_eV": 1.16}, {"charges": "0/-1", "above_valence_band_eV": 0.6, "below_conduction_band_eV": 0.82}, {"charges": "-1/-2", "above_valence_band_eV": 1.05, "below_conduction_band_eV": 0.38}, {"charges": "-2/-3", "above_valence_band_eV": 1.38, "below_conduction_band_eV": 0.05}], "formation_energy_with_fermi_level_at_valence_band_top_eV": {"+2": 2.22, "+1": 2.03, "0": 2.3, "-1": 2.9, "-2": 3.95, "-3": 5.33}, "formation_energy_with_fermi_level_in_mid_gap_eV": 2.19, "growth_for_these_energies": {"favours_the_defect": "most", "chemical_potentials_from_elements_at_0_K_eV": {"Fe": -0.44, "Mo": -1.71}, "in_equilibrium_with": ["solid FeS₂ from the Materials Project"]}, "unpaired_electrons": {"+1": 1, "0": null, "-1": 3, "-2": 4, "-3": 5}, "capture_of_a_carrier": {"check_of_the_relaxation_energy": {"method": "r²SCAN+rVV10 in VASP, on its own structures, corrected for each cell's size", "in_the_first_supercell_at_one_k_point_eV": 0.08, "in_96_atoms_with_four_k_points_eV": 0.08}, "charge_before": 0, "captures": "electron", "zero_phonon_line_eV": 0.82, "relaxation_energy_eV": 0.08, "mean_phonon_energy_meV": 28, "huang_rhys_factor": 3.0, "classical_barrier_to_nonradiative_capture_eV": 1.63, "emission_peak_if_radiative_eV": 0.74, "emission_width_at_300_K_eV": 0.16}, "further_charges_may_be_stable": true}, "bader_charges": {"method": "Bader's partition of r²SCAN+rVV10's density in our DFT code, on VASP's structures and spins, in units of e. They are usually much smaller than formal charges.", "by_the_cell's_charge": {"+1": {"guest": 0.83, "atom_that_it_replaces": 1.33, "nearest_neighbours": [{"element": "S", "count": 6, "mean_charge": -0.56, "in_the_perfect_crystal": -0.66}]}, "0": {"guest": 0.88, "atom_that_it_replaces": 1.33, "nearest_neighbours": [{"element": "S", "count": 6, "mean_charge": -0.59, "in_the_perfect_crystal": -0.66}]}, "−1": {"guest": 0.95, "atom_that_it_replaces": 1.33, "nearest_neighbours": [{"element": "S", "count": 6, "mean_charge": -0.63, "in_the_perfect_crystal": -0.66}]}, "−2": {"guest": 1.03, "atom_that_it_replaces": 1.33, "nearest_neighbours": [{"element": "S", "count": 6, "mean_charge": -0.7, "in_the_perfect_crystal": -0.66}]}, "−3": {"guest": 1.13, "atom_that_it_replaces": 1.33, "nearest_neighbours": [{"element": "S", "count": 6, "mean_charge": -0.77, "in_the_perfect_crystal": -0.66}]}}}, "second_code": {"method": "Our DFT code repeated the stable states in r²SCAN+rVV10 as single points on VASP's structures and spins, with its own PAW files and its own energies of the elements. It then searched each for a lower electronic state, with the spin free and the atoms held. The structures, the band edges, any change in a larger supercell and any hydrogen-like estimate are taken from the first calculation, so those aren't checked.", "levels_above_valence_band": {"(+1/0)": {"VASP_eV": 0.27, "dft_eV": 0.26, "difference_as_percent_of_the_gap": -0.6}, "(0/−1)": {"VASP_eV": 0.6, "dft_eV": 0.58, "difference_as_percent_of_the_gap": -1.3}, "(−1/−2)": {"VASP_eV": 1.05, "dft_eV": 1.03, "difference_as_percent_of_the_gap": -1.5}, "(−2/−3)": {"VASP_eV": 1.38, "dft_eV": 1.35, "difference_as_percent_of_the_gap": -2.0}}, "formation_energy_from_the_elements_in_mid_gap": {"VASP_eV": 3.48, "dft_eV": 3.46, "difference_as_percent": -0.7}, "search_by_charge": {"+1": "It found no state more than 0.05 eV lower.", "0": "It found no state more than 0.05 eV lower.", "−1": "It found no state more than 0.05 eV lower.", "−2": "It found no state more than 0.05 eV lower.", "−3": "It found no state more than 0.05 eV lower."}}}, "HSE06": {"method": {"name": "HSE06 supercell at one k-point, with the atoms relaxed from where r²SCAN+rVV10 left them after a search in PBEsol, and also from where the other hybrid did, and corrected for its size, with r²SCAN+rVV10's changes of energy in a larger supercell of 96 atoms at four k-points", "program": "Our DFT code, after the semilocal runs in VASP 6.6.1, with our own scripts for the search, the relaxations and the size correction", "known_error": "As it's run here, against 45 measured levels of 3d metals on a site (19 in Si or Ge), this method was 0.18 eV off on average, or 16% of the gap (101% at worst), where guessing mid-gap is 24% off. Any that it didn't find in the gap (7) count as at its edge. That missed our pass mark, since it often mistook the change from one guest to another. As it's run here, 30 levels of 3d metals were 0.18 eV from measured ones on average, or 21% of their mean depth. Any that it didn't find in the gap (5) count as at its edge. The tests of the method as it's run here weren't blind: the calculation, and our rules for which values count, were refined after results on those cases had been seen, though nothing was fitted to them."}, "values": {"host_band_gap_eV": 1.3, "stable_charges": null, "transition_levels": [{"charges": "0/-1", "above_valence_band_eV": 0.35, "below_conduction_band_eV": 0.95}, {"charges": "-1/-3", "above_valence_band_eV": null, "below_conduction_band_eV": null}]}}, "DD-RSH-CAM": {"method": {"name": "DD-RSH-CAM supercell at one k-point, with the atoms relaxed from where r²SCAN+rVV10 left them after a search in PBEsol, and also from where the other hybrid did, and corrected for its size, with r²SCAN+rVV10's changes of energy in a larger supercell of 96 atoms at four k-points", "program": "Our DFT code, after the semilocal runs in VASP 6.6.1, with our own scripts for the search, the relaxations and the size correction", "known_error": "As it's run here, against 42 measured levels of 3d metals on a site (19 in Si or Ge), this method was 0.23 eV off on average, or 19% of the gap (89% at worst), where guessing mid-gap is 24% off. Any that it didn't find in the gap (7) count as at its edge. That missed our pass mark, since it often mistook the change from one guest to another. It gave no value for 3 more. As it's run here, 27 levels of 3d metals were 0.44 eV from measured ones on average, or 51% of their mean depth. We count that as a miss. Any that it didn't find in the gap (7) count as at its edge. It gave no value for 3 more, which may be the harder ones. The tests of the method as it's run here weren't blind: the calculation, and our rules for which values count, were refined after results on those cases had been seen, though nothing was fitted to them."}, "values": {"host_band_gap_eV": 1.32, "stable_charges": [0, -1, -2, -3], "transition_levels": [{"charges": "0/-1", "above_valence_band_eV": 0.32, "below_conduction_band_eV": 1.0}, {"charges": "-1/-2", "above_valence_band_eV": 0.8, "below_conduction_band_eV": 0.52}, {"charges": "-2/-3", "above_valence_band_eV": 1.11, "below_conduction_band_eV": 0.22}], "capture_of_a_carrier": {"charge_before": -2, "captures": "hole", "zero_phonon_line_eV": 0.8, "relaxation_energy_eV": 0.06, "mean_phonon_energy_meV": null, "huang_rhys_factor": null, "classical_barrier_to_nonradiative_capture_eV": null, "emission_peak_if_radiative_eV": 0.74, "emission_width_at_300_K_eV": 0.13}}}}, "agreement": "The functionals r²SCAN+rVV10 and DD-RSH-CAM agree that this defect can turn negative (an acceptor level), but not on whether it can also turn positive (a donor level): in r²SCAN+rVV10 it is stable at a charge of +1, 0, −1, −2 and −3; in DD-RSH-CAM at 0, −1, −2 and −3. A level counts here however deep it is, and needn't dope the crystal. Further charges may be stable in r²SCAN+rVV10. The defect has no settled list of charges in HSE06. Of the levels that can be compared, (0/−1) differs most: r²SCAN+rVV10, HSE06 and DD-RSH-CAM put it 42%, 27% and 24% of the way up their gaps, and differ by 18% of the gap. Levels that aren't settled in HSE06 are left out of this comparison, and may differ more. These results aren't independent: the hybrids start from r²SCAN+rVV10's structures and spins, or from each other's, and try no other charge, and r²SCAN+rVV10 takes HSE06's band edges.", "formation_energy_from_the_elements_in_mid_gap": {"about": "The guest comes from its element at 0 K, and any atom that it replaces returns to its own, so no compound limits their chemical potentials. The Fermi level is in the middle of HSE06's gap, and each method has its own lowest charge there. The elements have r²SCAN's structures and magnetic orders in each method, but for weak moments and moves worth under 0.05 eV, and any change that r²SCAN found in a larger supercell is added in each. Unless it's noted otherwise, the r²SCAN and rev-vdW-DF2 values are VASP's, shifted by our DFT code's difference from it on single points in r²SCAN. The HSE06 value comes from the same code and supercells as its levels, with no dispersion forces. The rev-vdW-DF2 value comes from single points in VASP on r²SCAN's structures and spins, at each charge within 0.5 eV of the lowest in r²SCAN. HSE06's and rev-vdW-DF2's formation energies haven't been checked against measurements. The charge in mid-gap is −1 in r²SCAN+rVV10, 0 in rev-vdW-DF2.", "r²SCAN+rVV10": {"program": "VASP, shifted towards our DFT code", "charge": -1, "energy_eV": 3.46}, "HSE06": {"no_value": "It isn't settled in this method."}, "rev-vdW-DF2": {"program": "VASP, shifted towards our DFT code", "charge": 0, "energy_eV": 3.06}, "agreement": {"on_the_sign": "they agree", "spread_eV": 0.4, "spread_as_percent_of_the_mean_size": 12}}, "explaining_quantities": {"about": "These are for the first supercell, and the charges that came out stable, except those whose energy is only an estimate. Each functional relaxes from the last one's structure, and stops once it's predicted to gain under 8 meV more (16 in r²SCAN, after its first step), so distances may be a few hundredths of an Å off its own minimum, or still the last one's. One k-point can split bonds that should be equal, by as much as 6% for a soft centre in a narrow gap, and so a splitting of that size doesn't show a real distortion. A guest's move off its site may be false too. Orbitals are Kohn–Sham ones at the supercell's one k-point, which misses the band edges, and count from that functional's own valence-band top with no correction for the cell's charge, so they aren't transition levels. The nearest atoms needn't all be bonded.", "host_band_edges_on_r²SCAN+rVV10's_structure_with_the_mean_potentials_aligned": {"r²SCAN+rVV10": {"valence_band_top_eV": 0.0, "conduction_band_bottom_eV": 1.03}, "HSE06": {"valence_band_top_eV": -0.29, "conduction_band_bottom_eV": 1.14}}, "host_static_permittivity_in_r²SCAN_principal_values": [5.9, 14.9, 14.9], "r²SCAN+rVV10": {"moments_and_shares": "within VASP's atomic spheres", "nearest_atoms_of_the_replaced_atom_Å": {"S": [2.4, 2.4, 2.4, 2.4, 2.4, 2.4]}, "by_charge": {"+1": {"no_atom_moved_in_this_functional": true, "nearest_atoms_Å": {"S": [2.26, 2.26, 2.3, 2.3, 2.3, 2.3]}, "guest_off_its_site_Å": 0.12, "largest_move_of_a_host_atom_Å": 0.16, "the_cell's_moment_μB": 1, "moment_on_the_guest_μB": 0.94, "highest_filled_orbital": {"eV": -0.26, "percent_on_the_guest": 16}, "lowest_empty_orbital": {"eV": 0.22, "percent_on_the_guest": 17}}, "0": {"is_settled": false, "no_atom_moved_in_this_functional": true, "nearest_atoms_Å": {"S": [2.28, 2.28, 2.29, 2.29, 2.29, 2.29]}, "guest_off_its_site_Å": 0.1, "largest_move_of_a_host_atom_Å": 0.16, "the_cell's_moment_μB": 2, "moment_on_the_guest_μB": 1.37, "highest_filled_orbital": {"eV": 0.04, "percent_on_the_guest": 13}, "lowest_empty_orbital": {"eV": 0.28, "percent_on_the_guest": 23}}, "-1": {"no_atom_moved_in_this_functional": true, "nearest_atoms_Å": {"S": [2.29, 2.29, 2.29, 2.29, 2.3, 2.3]}, "guest_off_its_site_Å": 0.0, "largest_move_of_a_host_atom_Å": 0.12, "the_cell's_moment_μB": 3, "moment_on_the_guest_μB": 1.94, "highest_filled_orbital": {"eV": 0.06, "percent_on_the_guest": 15}, "lowest_empty_orbital": {"eV": 0.59, "percent_on_the_guest": 44}}, "-2": {"no_atom_moved_in_this_functional": true, "nearest_atoms_Å": {"S": [2.27, 2.27, 2.29, 2.29, 2.5, 2.5]}, "guest_off_its_site_Å": 0.15, "largest_move_of_a_host_atom_Å": 0.08, "the_cell's_moment_μB": 4, "moment_on_the_guest_μB": 2.73, "highest_filled_orbital": {"eV": 0.16, "percent_on_the_guest": 10}, "lowest_empty_orbital": {"eV": 0.69, "percent_on_the_guest": 41}}, "-3": {"no_atom_moved_in_this_functional": true, "nearest_atoms_Å": {"S": [2.4, 2.41, 2.41, 2.41, 2.41, 2.42]}, "guest_off_its_site_Å": 0.01, "largest_move_of_a_host_atom_Å": 0.04, "the_cell's_moment_μB": 5, "moment_on_the_guest_μB": 3.51, "highest_filled_orbital": {"eV": 0.28, "percent_on_the_guest": 8}, "lowest_empty_orbital": {"eV": 1.19, "percent_on_the_guest": 0}}}}, "HSE06": {"moments_and_shares": "Hirshfeld's and Voronoi's, in our DFT code", "nearest_atoms_of_the_replaced_atom_Å": {"S": [2.39, 2.39, 2.39, 2.39, 2.39, 2.39]}, "by_charge": {"0": {"is_settled": false, "nearest_atoms_Å": {"S": [2.42, 2.42, 2.43, 2.43, 2.44, 2.44]}, "guest_off_its_site_Å": 0.01, "largest_move_of_a_host_atom_Å": 0.06, "the_cell's_moment_μB": 2, "moment_on_the_guest_μB": 3.5, "highest_filled_orbital": {"eV": -0.52, "percent_on_the_guest": 11}, "lowest_empty_orbital": {"eV": 0.55, "percent_on_the_guest": 4}}, "-1": {"is_settled": false, "nearest_atoms_Å": {"S": [2.42, 2.42, 2.42, 2.42, 2.43, 2.43]}, "guest_off_its_site_Å": 0.06, "largest_move_of_a_host_atom_Å": 0.1, "the_cell's_moment_μB": 3, "moment_on_the_guest_μB": 3.54, "highest_filled_orbital": {"eV": -0.18, "percent_on_the_guest": 4}, "lowest_empty_orbital": {"eV": 0.64, "percent_on_the_guest": 4}}, "-3": {"is_settled": false, "nearest_atoms_Å": {"S": [2.41, 2.41, 2.41, 2.41, 2.41, 2.41]}, "guest_off_its_site_Å": 0.01, "largest_move_of_a_host_atom_Å": 0.05, "the_cell's_moment_μB": 5, "moment_on_the_guest_μB": 3.68, "highest_filled_orbital": {"eV": 0.12, "percent_on_the_guest": 4}, "lowest_empty_orbital": {"eV": 1.62, "percent_on_the_guest": 0}}}}, "DD-RSH-CAM": {"moments_and_shares": "Hirshfeld's and Voronoi's, in our DFT code", "nearest_atoms_of_the_replaced_atom_Å": {"S": [2.39, 2.39, 2.39, 2.39, 2.39, 2.39]}, "by_charge": {"0": {"nearest_atoms_Å": {"S": [2.42, 2.43, 2.43, 2.43, 2.45, 2.46]}, "guest_off_its_site_Å": 0.01, "largest_move_of_a_host_atom_Å": 0.09, "the_cell's_moment_μB": 2, "moment_on_the_guest_μB": 3.87, "highest_filled_orbital": {"eV": -0.53, "percent_on_the_guest": 6}, "lowest_empty_orbital": {"eV": 0.51, "percent_on_the_guest": 3}}, "-1": {"nearest_atoms_Å": {"S": [2.42, 2.42, 2.43, 2.43, 2.44, 2.44]}, "guest_off_its_site_Å": 0.06, "largest_move_of_a_host_atom_Å": 0.11, "the_cell's_moment_μB": 3, "moment_on_the_guest_μB": 3.9, "highest_filled_orbital": {"eV": -0.22, "percent_on_the_guest": 3}, "lowest_empty_orbital": {"eV": 0.59, "percent_on_the_guest": 3}}, "-2": {"nearest_atoms_Å": {"S": [2.41, 2.42, 2.43, 2.43, 2.46, 2.47]}, "guest_off_its_site_Å": 0.02, "largest_move_of_a_host_atom_Å": 0.09, "the_cell's_moment_μB": 4, "moment_on_the_guest_μB": 3.94, "highest_filled_orbital": {"eV": -0.06, "percent_on_the_guest": 3}, "lowest_empty_orbital": {"eV": 0.75, "percent_on_the_guest": 3}}, "-3": {"nearest_atoms_Å": {"S": [2.41, 2.42, 2.42, 2.42, 2.42, 2.42]}, "guest_off_its_site_Å": 0.01, "largest_move_of_a_host_atom_Å": 0.06, "the_cell's_moment_μB": 5, "moment_on_the_guest_μB": 3.97, "highest_filled_orbital": {"eV": 0.07, "percent_on_the_guest": 3}, "lowest_empty_orbital": {"eV": 1.62, "percent_on_the_guest": 0}}}}}, "structure": {"host": {"relaxed_in": "r²SCAN+rVV10", "relaxed_by": "our DFT code", "cell": {"a": 3.175, "c": 18.585}, "sites": [["Mo", "3a", 0, 0, 0], ["S", "3a", 0, 0, 0.2497], ["S", "3a", 0, 0, 0.417]], "starting_structure": "a measured one from the Crystallography Open Database"}, "defect_in_r²SCAN+rVV10": {"supercell_vectors_Å": [[6.351, -3.667, -6.195], [0.0, 7.333, -6.195], [6.351, 3.667, 6.195]], "the_16_nearest_atoms_from_the_guest_by_charge_Å": {"+1": [["S", 0.0, 1.69, -1.51], ["S", 0.0, 1.69, 1.5], ["S", -1.47, -0.99, -1.46], ["S", 1.47, -0.99, -1.46], ["S", -1.46, -0.99, 1.47], ["S", 1.46, -0.99, 1.47], ["Mo", 1.58, 2.64, 0.0], ["Mo", -1.58, 2.64, 0.0], ["Mo", -3.16, -0.12, 0.0], ["Mo", 3.16, -0.12, 0.0], ["Mo", 1.57, -2.91, 0.0], ["Mo", -1.57, -2.91, 0.0], ["S", 3.17, 1.71, -1.56], ["S", -3.16, 1.71, -1.56], ["S", -3.17, 1.71, 1.56], ["S", 3.17, 1.71, 1.56]], "0, not settled": [["S", 0.0, 1.7, -1.51], ["S", 0.0, 1.7, 1.51], ["S", -1.48, -0.95, -1.46], ["S", -1.48, -0.95, 1.46], ["S", 1.49, -0.95, -1.46], ["S", 1.49, -0.95, 1.46], ["Mo", -1.6, 2.66, 0.0], ["Mo", 1.61, 2.66, 0.0], ["Mo", -3.19, -0.1, 0.0], ["Mo", 3.2, -0.1, 0.0], ["Mo", -1.57, -2.88, 0.0], ["Mo", 1.57, -2.88, 0.0], ["S", -3.17, 1.73, -1.56], ["S", -3.18, 1.74, 1.56], ["S", 3.18, 1.73, -1.56], ["S", 3.18, 1.74, 1.56]], "-1": [["S", -1.52, -0.88, -1.47], ["S", 1.52, -0.88, -1.47], ["S", 0.0, 1.76, -1.47], ["S", 1.52, -0.88, 1.47], ["S", -1.52, -0.88, 1.48], ["S", 0.0, 1.76, 1.48], ["Mo", -1.62, 2.77, 0.0], ["Mo", 1.62, 2.77, 0.0], ["Mo", 1.6, -2.79, 0.0], ["Mo", -1.6, -2.79, 0.0], ["Mo", -3.21, 0.01, 0.0], ["Mo", 3.22, 0.01, 0.0], ["S", -3.18, 1.83, -1.56], ["S", 0.0, -3.67, -1.56], ["S", 3.18, 1.83, -1.56], ["S", -3.18, 1.83, 1.56]], "-2": [["S", 1.53, -0.75, -1.5], ["S", 1.53, -0.75, 1.5], ["S", -1.55, -0.76, -1.5], ["S", -1.56, -0.76, 1.5], ["S", -0.01, 1.99, 1.52], ["S", -0.01, 1.98, -1.52], ["Mo", 1.6, -2.64, 0.0], ["Mo", -1.61, -2.64, 0.0], ["Mo", 3.2, 0.15, 0.0], ["Mo", -3.21, 0.15, 0.0], ["Mo", 1.59, 2.93, 0.0], ["Mo", -1.6, 2.93, 0.0], ["S", -0.01, -3.53, 1.55], ["S", -0.01, -3.53, -1.55], ["S", 3.16, 1.98, -1.55], ["S", 3.16, 1.98, 1.55]], "-3": [["S", -1.6, -0.93, -1.54], ["S", 0.0, 1.86, 1.54], ["S", 1.61, -0.93, -1.54], ["S", -1.6, -0.94, 1.54], ["S", 0.0, 1.85, -1.55], ["S", 1.61, -0.94, 1.54], ["Mo", -1.59, 2.78, -0.01], ["Mo", 1.6, 2.78, -0.01], ["Mo", -3.21, -0.01, 0.0], ["Mo", -1.62, -2.79, -0.01], ["Mo", 3.22, -0.01, 0.0], ["Mo", 1.63, -2.79, -0.01], ["S", -3.16, 1.82, 1.54], ["S", -3.16, 1.82, -1.55], ["S", 0.0, -3.66, 1.54], ["S", 3.17, 1.82, 1.54]]}}}, "notes": {"on all the methods": ["Charges from +2 to −4 were calculated, in a supercell of 48 atoms whose images lie 9.6 Å apart. There, at one mean-value k-point, away from Γ, VASP relaxed 83 defect structures with PBEsol, and then, with r²SCAN+rVV10, the best at each charge that the defect held. A relaxation stops, often at its first step in the second functional, once it is predicted to gain under 4 meV more in the first or 8 meV in the second (16 after its first step), and that gain is counted. One that runs out of steps may have up to 50 meV left. The size correction (after Kumagai and Oba) uses a static permittivity of 5.9 to 14.9 by axis. That correction takes the crystal as uniform, and served for the search's comparisons of sites, structures and spins in PBEsol and r²SCAN+rVV10, and for relaxation energies. For the formation energies and levels it was then replaced, in each functional and supercell, by a like correction for a Gaussian charge in a stack of dielectric slabs, one for each layer, with 0.7 Å of vacuum between them and the same overall permittivities. That includes a dipole across the nearest gap between layers, whose size was matched to the far atoms' potentials. None of the tests against measurements used the slabs. Of the structures in PBEsol, 32 began from random distortions, at charges of +2, +1, 0, −1, −2 and −3. Where PBEsol left other forms near the best there, the lowest few were relaxed in r²SCAN+rVV10 too. Last, two in PBEsol began from the best structure of a nearby charge. That stage found no clearly lower state that is counted.", "Only the nearest neighbours are listed, so longer bonds may be left out.", "Every value leaves out spin–orbit coupling, which in r²SCAN+rVV10 narrows the host's gap by 0.03 eV (3%).", "The host was relaxed with its symmetry kept. On a coarser k-mesh that both codes took, VASP's gap with the supercell's PAW files differs from our DFT code's in HSE06 by +0.014 eV (+1.0%), and in DD-RSH-CAM by +0.005 eV (+0.4%).", "DD-RSH-CAM's share of exact exchange comes from the electronic permittivity in r²SCAN, and wasn't made self-consistent. Fitted to the screening in the random-phase approximation on r²SCAN's bands, its inverse range is 1.39 Å⁻¹.", "The search can still miss a lower structure. In 91 settled defects of a random sample, twelve further random starting structures at each charge that they held lowered the least energy at some Fermi level by over 0.1 eV in 11, in r²SCAN's first supercell. The median of those falls was 0.4 eV (17% of the gap), and the largest 1.9 eV. Counting unstable charges too, 27 of 424 states fell by over 0.1 eV. This record's values include no such further random structures.", "To scale any error here, 0.1 eV is 7% of this crystal's gap in HSE06. The tests and other runs of ours that the methods' notes cite mostly used earlier builds of the programs."], "on r²SCAN+rVV10": ["At a charge of −4, HSE06's search found another spin lower, by up to 0.78 eV. That may not have been run or counted in r²SCAN, so its energy there may be too high, and a level wrong or missing.", "Aligned by the mean electrostatic potential, HSE06's valence-band top lies 0.29 eV below r²SCAN+rVV10's, and its conduction-band bottom 0.11 eV above r²SCAN+rVV10's, whose gap is 1.03 eV with the supercell's settings. Unless it is said below, a deep level stays put while those edges move, so its depth changes by that edge's shift.", "With r²SCAN+rVV10, VASP also relaxed the states that are stable or nearly so in a larger supercell, of 96 atoms whose images lie 12.7 Å apart, and corrected them likewise. That changed their energies by +0.03 eV at +2, +0.05 eV at +1, +0.04 eV at 0, +0.06 eV at −1, +0.14 eV at −2 and +0.12 eV at −3. In that cell they and the perfect crystal were last relaxed with four k-points in place of one, which by itself changed their energies by up to 0.08 eV. The results include those changes, while the structures and the relaxation that follows a capture are the first cell's. Any other charge takes the change of the nearest one that was repeated. Counting from the valence-band top, the first cell alone gave (+1/0) at 0.27 eV; (0/−1) at 0.59 eV; (−1/−2) at 0.97 eV; (−2/−3) at 1.39 eV.", "At a charge of −2, with four unpaired electrons and 69% of the atoms' spin on one Fe, it has 6 S at 2.27 to 2.50 Å, where Mo had 6 S at 2.40 Å. At a charge of −3, with five unpaired electrons and 74% of the atoms' spin on one Fe, it has 6 S at 2.41 Å, where Mo had 6 S at 2.40 Å. At a charge of −1, with three unpaired electrons and 60% of the atoms' spin on one Fe, it has 6 S at 2.29 Å, where Mo had 6 S at 2.40 Å. At a charge of 0, with two unpaired electrons and 55% of the atoms' spin on one Fe, it has 6 S at 2.28 Å, where Mo had 6 S at 2.40 Å. At a charge of +1, with one unpaired electron and 48% of the atoms' spin on one Fe, it has 6 S at 2.26 to 2.30 Å, where Mo had 6 S at 2.40 Å.", "At a charge of 0 the defect can capture an electron from the conduction-band bottom, which frees 0.82 eV. The atoms then move, by 1.2 amu^½ Å in mass-weighted distance, and give 0.08 eV to phonons, so the emission peaks at 0.74 eV. By the forces that set off that motion, the phonons' mean energy is 28 meV, and so the Huang–Rhys factor is 3.0. That makes the band 0.11 eV wide at half its height in the cold, and 0.16 eV at 300 K. The two states' parabolas cross 1.6 eV up, which is the classical barrier to capture without light. Any error in HSE06's gap passes into these energies. Stiff modes rule the phonons' mean energy, so the Huang–Rhys factor is a lower bound. This isn't the light of a transition within Fe's own d or f shells, which wasn't calculated. In our tests of an earlier version of this method in GaN, emission peaks were 0.15 to 0.9 eV too low, or 4 to 26% of its gap.", "Each layer's mean position in its plane was held, since in a supercell one defect can make whole layers slide, as it couldn't in a large crystal. Where Fe has a partly filled d or f shell, its levels are less sure, since r²SCAN misplaces such a shell. The spin isn't settled, since in the first supercell, with no unpaired electrons the charge of 0 lies only about 0.10 eV higher than with two. That near the conduction-band bottom, and at so high a charge, (−2/−3) may not lie in the gap at all, given the error of the correction for the cell's size.", "With the Fermi level at the valence-band top, the formation energy is 8.48 eV at a charge of −4. By these runs that charge is never stable, and in a larger cell the defect may not keep it.", "At a charge of +2, where it isn't stable, the last carriers may be the band's own, which only so small a cell holds near the defect. The size correction reaches 1.9 eV in the first supercell, so the energy at a charge of −3 is less sure. The level (+1/0) lies inside r²SCAN's own valence band, and would leave the gap if it moved with that edge to HSE06's. The level (−2/−3) lies inside r²SCAN's own conduction band, and would leave the gap if it moved with that edge to HSE06's.", "The chemical potentials rest on energies at 0 K in r²SCAN+rVV10, by our DFT code, of the elements, the host and any competing phases, each relaxed within its symmetry and searched for lower magnetic states in small cells. Those phases were picked from lists of known and predicted crystals by earlier calculations and learned potentials' estimates, so one may have been missed. Unmeasured cells that seem to be only the host with a little of the guest weren't counted.", "The formation energy depends only on the difference between the two chemical potentials, and other pairs may give the same."], "on HSE06": ["Our DFT code then relaxed the perfect cell and eleven of the defect's structures in HSE06, on the same lattice but without dispersion forces. The perfect cell's atoms moved by up to 0.02 Å, which gained 0.12 eV, and the defect's structures were given the same moves beforehand. The valence-band top and the gap of 1.30 eV are HSE06's by our DFT code for the crystal's own cell, whose atoms were relaxed likewise, but on a k-mesh and with its symmetry kept. That narrowed the gap by 0.13 eV.", "At a charge of −2 the relaxation missed a lower structure, that of the next charge, so its levels aren't settled.", "At each structure's end our DFT code searched for a lower electronic state, with the net spin free. The atoms were held in that search, so it can miss a state that is lower only once they have moved. At a charge of +2 the state that counts is that search's, with opposed moments and no net spin, and lies 0.25 eV below the state with no net spin from which the search began, which is part of its gain on relaxing. At a charge of −4 the state that counts is that search's, with four unpaired electrons, and lies 0.78 eV below the state with two unpaired electrons from which the search began, which is part of its gain on relaxing.", "At a charge of 0 the defect was also relaxed from the structure and spin that it has in DD-RSH-CAM, which gave the state that counts, whose gain on relaxing is from there. At a charge of −1 the defect was also relaxed from the structure and spin that it has in DD-RSH-CAM, which gave the state that counts, whose gain on relaxing is from there.", "With r²SCAN+rVV10, VASP also relaxed the states that are stable or nearly so in a larger supercell, of 96 atoms whose images lie 12.7 Å apart, and corrected them likewise. That changed their energies by +0.03 eV at +2, +0.05 eV at +1, +0.04 eV at 0, +0.06 eV at −1, +0.14 eV at −2 and +0.12 eV at −3. In that cell they and the perfect crystal were last relaxed with four k-points in place of one, which by itself changed their energies by up to 0.08 eV. HSE06 wasn't run in that cell, and its energies at those charges are given the same changes. Any other charge takes the change of the nearest one that was repeated.", "As the Fermi level rises through the gap, the defect's charge seems to go from 0 to −1, then −3. (0/−1) lies 0.35 eV above the valence-band top and 0.95 eV below the conduction-band bottom. (−1/−3) isn't settled, and came out 0.99 eV above the valence-band top and 0.30 eV below the conduction-band bottom. It takes more than one electron at once (negative U), and there the charge −2 lies 0.14 eV higher. No positive state was found to be stable in the gap (though the crossing (+1/0) lies only 0.47 eV inside the valence band).", "Counting from the valence-band top, the study from r²SCAN+rVV10's energies, in HSE06's gap of 1.43 eV on r²SCAN's structure, has (+1/0) at 0.27 eV; (0/−1) at 0.60 eV; (−1/−2) at 1.05 eV; (−2/−3) at 1.38 eV.", "At a charge of −1, with three unpaired electrons and 63% of the atoms' spin on one Fe, it has 6 S at 2.42 Å, where Mo had 6 S at 2.39 Å. At a charge of −3, with five unpaired electrons and 72% of the atoms' spin on one Fe, it has 6 S at 2.41 Å, where Mo had 6 S at 2.39 Å. At a charge of 0, with two unpaired electrons and 58% of the atoms' spin on one Fe, it has 6 S at 2.43 Å, where Mo had 6 S at 2.39 Å.", "The defect's own relaxation in HSE06 gained 0.26 eV at +2, 0.06 eV at +1, 0.02 eV at 0, 0.01 eV at −1, 0.03 eV at −2, 0.01 eV at −3 and 0.84 eV at −4.", "The following capture's numbers are only for information, and aren't settled, since one of its two states isn't counted as stable. At a charge of −3 the defect can capture a hole from the valence-band top, which frees 0.86 eV. Its luminescence isn't settled, since with the atoms held the charge of −2 came out below its relaxed state, so these numbers are only for information. The relaxation is −0.26 eV within the cell, and −0.22 eV with the correction for its size, which would put the emission's peak at 1.07 eV. This capture is at the level (−2/−3), 0.86 eV above the valence-band top and 0.44 eV below the conduction-band bottom. That isn't among the levels above, since the state at a charge of −2 misses being stable by 0.14 eV where it comes nearest. In that state, with four unpaired electrons and 71% of the atoms' spin on one Fe, it has 6 S at 2.27 to 2.50 Å, where Mo had 6 S at 2.39 Å.", "Each layer's mean position in its plane was held, since in a supercell one defect can make whole layers slide, as it couldn't in a large crystal. Where Fe has a partly filled d or f shell, its levels are less sure, since its starting structures and spins come from semilocal functionals, and a hybrid too can misplace such a shell."], "on DD-RSH-CAM": ["Our DFT code then relaxed the perfect cell and eleven of the defect's structures in DD-RSH-CAM, on the same lattice but without dispersion forces. The perfect cell's atoms moved by up to 0.02 Å, which gained 0.13 eV, and the defect's structures were given the same moves beforehand. The valence-band top and the gap of 1.32 eV are DD-RSH-CAM's by our DFT code for the crystal's own cell, whose atoms were relaxed likewise, but on a k-mesh and with its symmetry kept. That narrowed the gap by 0.13 eV. DD-RSH-CAM's share of exact exchange falls from 100% at short range to 8% at long range, which is the inverse of the crystal's electronic permittivity, and is half way between at 0.3 Å. Where a band edge is made of d levels whose shell isn't full, DD-RSH-CAM's gap can be far too wide: by 1 to 3 eV in the monoxides from MnO to NiO (Liu et al., 2020, J. Phys.: Condens. Matter 32, 015502). In our tests it is 0.7 eV too wide in TiO₂, whose shell is empty, and in LiCoO₂, whose cobalt has no moment, it is 6.5 eV where HSE06 gives 4.2.", "At each structure's end our DFT code searched for a lower electronic state, with the net spin free. The atoms were held in that search, so it can miss a state that is lower only once they have moved. At a charge of +2 the state that counts is that search's, with opposed moments and no net spin, and lies 2.11 eV below the state with no net spin from which the search began, which is part of its gain on relaxing. At a charge of −4 the state that counts is that search's, with six unpaired electrons, and lies 0.76 eV below the state with two unpaired electrons from which the search began, which is part of its gain on relaxing.", "At a charge of 0 the defect was also relaxed from the structure and spin that it has in HSE06, which gave no clearly lower state that it holds tightly. At a charge of −1 the defect was also relaxed from the structure and spin that it has in HSE06, which gave no clearly lower state that it holds tightly.", "With r²SCAN+rVV10, VASP also relaxed the states that are stable or nearly so in a larger supercell, of 96 atoms whose images lie 12.7 Å apart, and corrected them likewise. That changed their energies by +0.03 eV at +2, +0.05 eV at +1, +0.04 eV at 0, +0.06 eV at −1, +0.14 eV at −2 and +0.12 eV at −3. In that cell they and the perfect crystal were last relaxed with four k-points in place of one, which by itself changed their energies by up to 0.08 eV. DD-RSH-CAM wasn't run in that cell, and its energies at those charges are given the same changes. Any other charge takes the change of the nearest one that was repeated.", "As the Fermi level rises through the gap, the defect's charge goes from 0 to −1, then −2, then −3. (0/−1) lies 0.32 eV above the valence-band top and 1.00 eV below the conduction-band bottom. (−1/−2) lies 0.80 eV above the valence-band top and 0.52 eV below the conduction-band bottom. (−2/−3) lies 1.11 eV above the valence-band top and 0.22 eV below the conduction-band bottom. No positive state was found to be stable in the gap.", "Counting from the valence-band top, the study from r²SCAN+rVV10's energies, in HSE06's gap of 1.4 eV, has (+1/0) at 0.27 eV; (0/−1) at 0.60 eV; (−1/−2) at 1.05 eV; (−2/−3) at 1.38 eV. That puts (+1/0) 1.16 eV, (0/−1) 0.82 eV, (−1/−2) 0.38 eV and (−2/−3) 0.05 eV below HSE06's conduction-band bottom.", "At a charge of −2, with four unpaired electrons and 70% of the atoms' spin on one Fe, it has 6 S at 2.41 to 2.47 Å, where Mo had 6 S at 2.39 Å. At a charge of −1, with three unpaired electrons and 65% of the atoms' spin on one Fe, it has 6 S at 2.43 Å, where Mo had 6 S at 2.39 Å. At a charge of −3, with five unpaired electrons and 78% of the atoms' spin on one Fe, it has 6 S at 2.42 Å, where Mo had 6 S at 2.39 Å. At a charge of 0, with two unpaired electrons and 59% of the atoms' spin on one Fe, it has 6 S at 2.42 to 2.46 Å, where Mo had 6 S at 2.39 Å.", "The defect's own relaxation in DD-RSH-CAM gained 2.15 eV at +2, 0.77 eV at +1, 1.21 eV at 0, 1.00 eV at −1, 0.53 eV at −2, 0.03 eV at −3 and 1.82 eV at −4.", "At a charge of −2 the defect can capture a hole from the valence-band top, which frees 0.80 eV. The atoms then move, by 1.1 amu^½ Å in mass-weighted distance, and give 0.06 eV to phonons, so the emission peaks at 0.74 eV. They relax too little within the cell for the phonons' energy to be told from noise, but by a classical estimate the band is 0.13 eV wide at half its height at 300 K. As it came, that energy is 31 meV, for a Huang–Rhys factor of 1.8, which is only for information. The two states' parabolas cross 2.4 eV up, which is the classical barrier to capture without light. Any error in DD-RSH-CAM's gap passes into these energies. This isn't the light of a transition within Fe's own d or f shells, which wasn't calculated. With so little relaxation the barrier can't be told from noise either. This hybrid's light, as it's calculated here, wasn't checked against measurement. This capture's relaxation rests on one k-point in the first supercell, and has no usable check on more. ", "Each layer's mean position in its plane was held, since in a supercell one defect can make whole layers slide, as it couldn't in a large crystal. Where Fe has a partly filled d or f shell, its levels are less sure, since its starting structures and spins come from semilocal functionals, and a hybrid too can misplace such a shell. That near the conduction-band bottom, and at so high a charge, (−2/−3) may not lie in the gap at all, given the error of the correction for the cell's size."]}, "run_times": ["HSE06 single point, with a search for lower states, in our DFT code (48 atoms): 719 s on 8 vCPUs (Intel Xeon).", "HSE06 relaxation, with a search for lower states, in our DFT code, 12 runs (48 atoms): 346 to 2,404 s each on 8 vCPUs (AMD EPYC, Intel Xeon).", "HSE06 band edges of the host in our DFT code, 2 runs (3 atoms): 21 to 24 s each on 16 vCPUs (Intel Xeon).", "HSE06 relaxation of the host's own cell in our DFT code (3 atoms): 12 s on 8 vCPUs (AMD EPYC).", "DD-RSH-CAM single point, with a search for lower states, in our DFT code, 2 runs (48 atoms): 338 to 2,020 s each on 8 vCPUs (AMD EPYC, Intel Xeon).", "DD-RSH-CAM relaxation, with a search for lower states, in our DFT code, 12 runs (48 atoms): 122 to 12,184 s each on 8 vCPUs (AMD EPYC, Intel Xeon).", "DD-RSH-CAM band edges of the host in our DFT code, 2 runs (3 atoms): 17 to 25 s each on 16 vCPUs (AMD EPYC, Intel Xeon).", "DD-RSH-CAM relaxation of the host's own cell in our DFT code (3 atoms): 15 s on 8 vCPUs (Intel Xeon).", "HSE06 single point, with a search for lower states, in our DFT code (48 atoms): 19 s on one H100.", "HSE06 single point of a reference in our DFT code, 2 runs (1 atoms): 22 to 43 s each on 8 vCPUs (AMD EPYC).", "r²SCAN+rVV10 single point, with a search for lower states, in our DFT code, 6 runs (48 atoms): 51 to 218 s each on 8 vCPUs (AMD EPYC, Intel Xeon).", "r²SCAN+rVV10 single point of a reference in our DFT code, 2 runs (1 atoms): 4 to 8 s each on 8 vCPUs (AMD EPYC)."]}